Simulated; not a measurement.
{"formula": "La3Pt8Au", "space_group": "R3m", "property": "Mössbauer parameters", "of": {"nucleus": "197Au"}, "method": {"name": "r²SCAN", "program": "dft", "known_error": "Those of linear gold(I) were 11 to 38% too small, and those of square-planar gold(III) up to 1.9 mm/s off, most of all where the measured one is near zero."}, "notes": ["Spin–orbit coupling is left out, which can move the gradients at and beside Pt and Au. In our tests it moved some heavy elements' by next to nothing, and Bi's in Bi₂Se₃ by over half.", "The line was fitted to shifts from −1.47 to +2.45 mm/s, so one outside that range may be further off."], "values": {"sites": {"Au": {"isomer_shift_mm_per_s": null, "quadrupole_splitting_mm_per_s": -0.4, "Vzz_1e21_V_per_m2": -3.8, "asymmetry": 0, "Vzz_axis": "along c (towards a neighbouring La)"}}}, "structure": {"cell": {"a": 5.468, "c": 26.918}, "sites": [["La", "3a", 0, 0, 0], ["La", "3a", 0, 0, 0.1302], ["La", "3a", 0, 0, 0.5191], ["Pt", "3a", 0, 0, 0.3197], ["Pt", "3a", 0, 0, 0.82], ["Pt", "9b", 0.1668, 0.8332, 0.4037], ["Pt", "9b", 0.1683, 0.8317, 0.9028], ["Au", "3a", 0, 0, 0.6387]], "relaxed_in": "r²SCAN", "starting_structure": "a calculated one from the Alexandria database"}, "ground_state": {"method": "r²SCAN", "program": "dft", "energy_above_hull_meV_per_atom": 0, "magnetic_order": "none"}, "notes_on_the_results": {"notes": ["The parameters are for atoms at rest. Velocities are for the γ ray of 77.3 keV. The splitting has the sign of eQVzz, for the ground level's tabulated quadrupole moment Q of +547 mb (Stone, IAEA, INDC(NDS)-0833, 2021).", "At Au the isomer shift comes out as +2.68 mm/s.", "By Löwdin's projections in the DFT code, Au's d orbitals hold 9.71 electrons, and dxy + dx²−y² − (dxz + dyz)/2 − dz² is 0.00, with z along the axis of Vzz. These counts move charge from anions to cations, so they compare only between sites with like neighbours, and to about 0.03 electron. A positive imbalance makes Vzz more positive, but uneven p orbitals, which aren't counted, often outweigh it.", "The isomer shift is against a source in Pt, from the density at the nucleus by a straight line that is fitted to the measured shifts of 12 sites. It misses those by nearly a fifth of their range, so the shift isn't given as a value."]}, "run_times": {"this_property": ["r²SCAN single point with electric field gradients (12 atoms, 864 k-points): 1.9 min on 4 vCPUs (Intel Xeon).", "r²SCAN single point with electric field gradients on a coarser k-mesh as a check (12 atoms, 500 k-points): 92 s on 4 vCPUs (Intel Xeon).", "r²SCAN single point (12 atoms, 500 k-points): 56 s on 4 vCPUs (AMD EPYC).", "Together these used 18 vCPU-minutes."]}}